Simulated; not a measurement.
{"formula": "Fr3Cu3Sb2", "space_group": "R-3m", "property": "electric field gradients and quadrupole couplings", "method": {"name": "r²SCAN+rVV10", "program": "dft", "known_error": "In our tests on 74 crystals, 83 quadrupole couplings of various elements lay typically 10% from the measured ones, and within 25% four times in five, though small ones can be far off."}, "notes": ["The gradients are for atoms at rest. Vzz is the tensor's principal value of largest size. A coupling is the size of eQVzz/h, for the isotope's tabulated quadrupole moment Q (Stone, IAEA, INDC(NDS)-0833, 2021). A site's number counts its element's sites in the structure's order.", "Spin–orbit coupling is left out, which can move the gradients at and beside Sb. In our tests it moved some heavy elements' by next to nothing, and Bi's in Bi₂Se₃ by over half.", "We haven't compared a gradient at Fr1 and Fr2 with measurement, so the known error doesn't cover it.", "The remaining notes are on the crystal's structure and ground state.", "Nearly all the compounds of Fr from which the hull is built are copies of like elements' compounds, so a missing competing phase is likelier than usual.", "The gap in r²SCAN+rVV10 is typically 20 to 30% too narrow, by our tests."], "caution": "The crystal's structure or ground state is in some doubt; see the notes after the results.", "structure": {"cell": {"a": 6.64, "c": 22.201}, "sites": [["Fr", "3a", 0, 0, 0], ["Fr", "6c", 0, 0, 0.4133], ["Cu", "9d", 0.5, 0, 0.5], ["Sb", "6c", 0, 0, 0.2389]], "relaxed_in": "r²SCAN+rVV10", "starting_structure": "a guess, made by putting other elements into a known structure and scaling its cell"}, "values": {"sites": {"Fr1": {"Vzz_1e21_V_per_m2": -11.6, "asymmetry": 0.0}, "Fr2": {"Vzz_1e21_V_per_m2": 8.86, "asymmetry": 0.0}, "Cu": {"Vzz_1e21_V_per_m2": -8.54, "asymmetry": 0.13, "Vzz_axis": "towards a neighbouring Sb", "isotope": "63Cu", "quadrupole_coupling_size_MHz": 45.4, "highest_NQR_line_MHz": 22.8}, "Sb": {"Vzz_1e21_V_per_m2": 0.08, "asymmetry": 0.0, "isotope": "121Sb", "quadrupole_coupling_size_MHz": 1.05, "highest_NQR_line_MHz": 0.315}}}, "ground_state": {"method": "r²SCAN+rVV10", "program": "dft", "energy_above_hull_meV_per_atom": 112, "magnetic_order": "none"}, "notes_on_the_results": {"notes": ["Among the atoms of Cu, Vzz lies along 3 different directions.", "By Löwdin's projections, Cu's d orbitals hold 9.86 electrons, and dxy + dx²−y² − (dxz + dyz)/2 − dz² is +0.09, with z along the axis of Vzz. These counts move charge from anions to cations, so they compare only between sites with like neighbours, and to about 0.03 electron. A positive imbalance makes Vzz more positive, but uneven p orbitals, which aren't counted, often outweigh it.", "The remaining notes are on the crystal's structure and ground state.", "The crystal's relaxation moved far from the starting structure."]}, "run_times": {"this_property": ["r²SCAN+rVV10 single point with electric field gradients (8 atoms, 196 k-points): 90 s on 4 vCPUs (Intel Xeon).", "r²SCAN+rVV10 single point (8 atoms, 196 k-points): 1.7 min on 4 vCPUs (Intel Xeon).", "Together these used 13 vCPU-minutes."]}}